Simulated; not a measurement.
{"formula": "FeAl2I8", "space_group": "C2/m", "property": "electric field gradients and quadrupole couplings", "method": {"name": "r²SCAN+U+rVV10 (U = 2.5 eV on Fe)", "program": "dft", "known_error": "In our tests on 74 crystals, none a known magnet or with a U, 83 quadrupole couplings lay typically 10% from the measured ones, but small ones can be far off, and in four salts with nearly degenerate d orbitals Fe's Mössbauer splittings were mostly 1.6 to 3 times too large."}, "notes": ["The gradients are for atoms at rest. Vzz is the tensor's principal value of largest size. A coupling is the size of eQVzz/h, for the isotope's tabulated quadrupole moment Q (Stone, IAEA, INDC(NDS)-0833, 2021). A site's number counts its element's sites in the structure's order.", "Spin–orbit coupling is left out, which can move the gradients at and beside I. In our tests it moved some heavy elements' by next to nothing, and Bi's in Bi₂Se₃ by over half.", "The gradients are those of the magnetic state, whose order, uneven filling of the orbitals or slight distortion can give a site a gradient or an asymmetry that the structure's symmetry forbids. Where it makes a site's atoms differ, the largest is given. An NQR line leaves out the hyperfine field of that order, which would split it.", "The remaining notes are on the crystal's structure and ground state.", "In our tests on five chlorides and bromides, the gap in r²SCAN with a U was up to 1.5 eV too narrow.", "With spin–orbit coupling a gap in r²SCAN+U+rVV10 is usually too narrow, so it needn't be nearer the real one than the gap without.", "r²SCAN+U+rVV10 can choose the wrong magnetic order, or give one to a crystal that really has none."], "caution": "Some of these results are doubtful; see the notes after them.", "values": {"sites": {"Fe": {"Vzz_1e21_V_per_m2": 20.6, "asymmetry": 0.22}, "Al": {"Vzz_1e21_V_per_m2": -1.05, "asymmetry": 0.49, "isotope": "27Al", "quadrupole_coupling_size_MHz": 3.72, "highest_NQR_line_MHz": 1.07}, "I1": {"Vzz_1e21_V_per_m2": 44.9, "asymmetry": 0.62, "Vzz_axis": "towards a neighbouring Al", "isotope": "127I", "quadrupole_coupling_size_MHz": 747, "highest_NQR_line_MHz": 211}, "I2": {"Vzz_1e21_V_per_m2": 50.8, "asymmetry": 0.0, "Vzz_axis": "towards a neighbouring Al", "isotope": "127I", "quadrupole_coupling_size_MHz": 845, "highest_NQR_line_MHz": 254}, "I3": {"Vzz_1e21_V_per_m2": -36.6, "asymmetry": 0.96, "Vzz_axis": "at 89° to its shortest bond (to Al)", "isotope": "127I", "quadrupole_coupling_size_MHz": 609, "highest_NQR_line_MHz": 162}}}, "structure": {"cell": {"a": 14.387, "b": 8.677, "c": 6.797, "beta": 87.77}, "sites": [["Fe", "2a", 0, 0, 0], ["Al", "4i", 0.1724, 0, 0.3796], ["I", "4i", 0.1714, 0, 0.7573], ["I", "4i", 0.3401, 0, 0.268], ["I", "8j", 0.082, 0.2286, 0.2397]], "relaxed_in": "r²SCAN+U+rVV10 (U = 2.5 eV on Fe)", "starting_structure": "a calculated one, made by putting other elements into a structure from the Materials Project or the Crystallography Open Database and relaxing it with the learned potential PET-OMat"}, "ground_state": {"method": "r²SCAN+U+rVV10", "program": "dft", "energy_above_hull_meV_per_atom": 0, "magnetic_order": "antiferromagnetic"}, "notes_on_the_results": {"notes": ["By Löwdin's projections, I1's p orbital along the axis of Vzz holds 1.54 electrons, and the two across it 1.87 each on average; I2's p orbital along the axis of Vzz holds 1.52 electrons, and the two across it 1.90 each on average; I3's p orbital along the axis of Vzz holds 1.91 electrons, and the two across it 1.68 each on average. These counts move charge from anions to cations, so they compare only between sites with like neighbours, and to about 0.03 electron. In our tests such counts followed large changes of a gradient, but not always those of about 10%.", "Where the asymmetry is near 1, Vzz's sign and axis say little.", "The remaining notes are on the crystal's structure and ground state.", "The crystal's relaxation moved far from the starting structure.", "The electrons with a U may settle in several states, and this is the lowest that a search found in this cell.", "The ground state's band edges weren't searched for again with spin–orbit coupling, so its gap with that may be too wide."]}, "run_times": {"this_property": ["r²SCAN+U+rVV10 single point with electric field gradients (22 atoms, 45 k-points, spin-polarised): 57 s on 16 vCPUs (Intel Xeon).", "r²SCAN+U+rVV10 single point (22 atoms, 45 k-points, spin-polarised): 78 s on 16 vCPUs (Intel Xeon).", "Together these used 36 vCPU-minutes."]}}